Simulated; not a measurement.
{"formula": "MnMoSe4", "space_group": "Cm", "property": "one free layer's structure and bands, and the energy to peel it off the crystal", "method": {"name": "r²SCAN+rVV10, with HSE06 for the gap that is marked so", "program": "dft", "known_error": "Layers with moments or a Hubbard U are all but untested against measurement, and in our tests of r²SCAN+rVV10 on others its exfoliation energies lay within the wide scatter of measurements for three crystals and 35% under the one measurement for a fourth, the gaps of 11 monolayers were on average a fifth narrower than tunnelling spectra give on a substrate (which itself narrows them), and the ionisation energies of three dichalcogenides were within 0.15 eV of the usual values on a substrate, so that with the narrow gaps their affinities came out 0.4 to 0.6 eV too large, while wide-gap BN's ionisation energy was 1.5 eV too small. Those tests were all without HSE06."}, "notes": ["The gap is called direct or indirect in the zone of the layer's magnetic cell.", "X lies along the layer's a, and Y along its b.", "The layer's values leave out spin–orbit coupling.", "The free layer keeps the order of spins that it has within the crystal, and no other was tried.", "The shortest contact between the crystal's layers is Se–Se.", "The layer was relaxed with about 14 Å of vacuum between its images, keeping its symmetry, and wasn't tested for distortions or unstable vibrations. Its cell is converged to about 0.3% by its stress, with any steps made between relaxations in fixed cells.", "The space group and the ground state are the bulk crystal's, as are the sizes of the errors in the later notes, though their warnings about the method hold for the layer too.", "The remaining notes are on the crystal's structure and ground state.", "r²SCAN+rVV10 can choose the wrong magnetic order, or give one to a crystal that really has none."], "caution": "Some of these results are doubtful; see the notes after them.", "values": {"exfoliation_energy_meV_per_Å2": 22.1, "exfoliation_energy_meV_per_atom": 75, "layer_band_gap_eV": 0.3, "layer_gap_is_direct": null, "layer_least_direct_gap_eV": 0.31, "layer_least_direct_gap_at": "a point 0.3 of the way from Γ to X", "layer_band_gap_hse06_eV": 0.25, "layer_ionisation_energy_eV": 5.31, "layer_electron_affinity_eV": 5.02, "layer_magnetic_order": "antiferromagnetic", "layer_thickness_between_outermost_nuclei_Å": 3.35, "layer_strain_when_freed_percent": {"least": -0.7, "greatest": -0.6}, "layer_spacing_in_the_crystal_Å": 6.15, "shortest_contact_between_layers_Å": 3.57}, "structure": {"free_layer": {"layer_group_in_its_standard_setting": "pm11", "cell": {"a": 3.384, "b": 11.923, "gamma": 90.0}, "columns": ["element", "x", "y", "height_Å", "moment_within_its_sphere_μB"], "atoms": [["Mn", 0.0, 0.0324, 0.047, 2.84], ["Mn", 0.0, 0.5324, 0.047, -2.84], ["Mo", 0.5, 0.3149, 0.001, 0.9], ["Mo", 0.5, 0.8149, 0.001, -0.9], ["Se", 0.0, 0.3847, -1.674, 0.02], ["Se", 0.0, 0.8847, -1.674, -0.02], ["Se", 0.5, 0.1252, -1.342, -0.1], ["Se", 0.5, 0.6251, -1.342, 0.1], ["Se", 0.0, 0.2068, 1.436, -0.08], ["Se", 0.0, 0.7068, 1.436, 0.08], ["Se", 0.5, 0.4684, 1.674, 0.05], ["Se", 0.5, 0.9684, 1.674, -0.05]], "relaxed_in": "r²SCAN+rVV10"}, "bulk_crystal": {"cell": {"a": 13.522, "b": 3.405, "c": 6.005, "beta": 114.5}, "sites": [["Mn", "2a", 0, 0, 0], ["Mo", "2a", 0.495, 0, 0.5567], ["Se", "2a", 0.111, 0, 0.452], ["Se", "2a", 0.3868, 0, 0.0783], ["Se", "2a", 0.631, 0, 0.9896], ["Se", "2a", 0.8607, 0, 0.5756]], "relaxed_in": "r²SCAN+rVV10", "starting_structure": "a calculated one from the Alexandria database"}}, "ground_state": {"method": "r²SCAN+rVV10", "program": "dft", "energy_above_hull_meV_per_atom": 158, "magnetic_order": "antiferromagnetic"}, "notes_on_the_results": {"notes": ["The layer's gap comes out indirect, with its valence top at a point 0.3 of the way from Γ to X and its conduction bottom at Y, but by under 0.1 eV, too little for the method to settle.", "In HSE06, by the DFT code, at the same positions and without spin–orbit coupling, the layer's gap is 0.25 eV. The crystal's gap in HSE06 is 0.20 eV.", "The cell given is the layer's magnetic one, with 2 times the area of its chemical cell.", "The remaining notes are on the crystal's structure and ground state.", "The crystal's relaxation moved far from the starting structure.", "Calculated moments can open a gap as narrow as this crystal's in one that is really a metal, as r²SCAN's do in TaSe₂, though a real gap may also be wider."]}, "run_times": {"this_property": ["r²SCAN+rVV10 single point, 12 runs (12 atoms, spin-polarised): from 12 s (27 k-points, cell with vacuum) to 1.9 min (880 k-points) on 16 vCPUs (AMD EPYC), summing to 17 min.", "r²SCAN+rVV10 relaxation in a fixed cell, 4 runs (12 atoms, 80 k-points, spin-polarised, cell with vacuum): from 33 s (4 steps) to 43 s (5 steps) on 16 vCPUs (AMD EPYC), summing to 2.5 min.", "r²SCAN+rVV10 single point with band energies, 2 runs (12 atoms, 27 k-points, spin-polarised, cell with vacuum): 32 s (bands at 36 k-points) and 53 s (bands at 82 k-points) on 16 vCPUs (AMD EPYC).", "HSE06 single point with band energies, 3 runs (12 atoms, 10 k-points, spin-polarised, cell with vacuum): from 53 s (bands at 5 k-points) to 2.8 min (bands at 6 k-points) on 32 vCPUs (AMD EPYC), summing to 4.6 min.", "HSE06 single point with band energies, 6 runs (12 atoms, 36 k-points, spin-polarised): from 56 s (bands at 5 k-points) to 85 s (bands at 15 k-points) on 16 vCPUs (AMD EPYC), summing to 6.8 min.", "PBEsol+U single point, 13 runs (12 atoms, spin-polarised): from 12 s (24 k-points) to 30 s (6 k-points, cell with vacuum) on 4 vCPUs (AMD EPYC), summing to 4.0 min.", "PBEsol+U search for the lowest filling of the orbitals, 2 runs (12 atoms, spin-polarised, light settings): 2.1 min (6 k-points, cell with vacuum) and 4.3 min (24 k-points) on 4 vCPUs (AMD EPYC).", "Together these used 10 vCPU-hours."]}}